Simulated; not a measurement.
{"formula": "CaTi2O5", "space_group": "Pbam", "property": "point defect", "of": {"defect": "La on Ca's site"}, "method": {"name": "r²SCAN supercell at one k-point, searched from several starting structures in PBEsol, corrected for its size, and set against HSE06's band edges", "program": "VASP 6.6.1, with our DFT code for the band edges and the permittivity, and pydefect 0.10.1 for the correction"}, "notes": ["Charges from +1 to −1 were calculated, in a supercell of 64 atoms whose images lie 9.6 Å apart. There, at one mean-value k-point, away from Γ, VASP relaxed ten defect structures with PBEsol, and then, with r²SCAN, the best at each charge that the defect held. A relaxation stops, often at its first step in the second functional, once it is predicted to gain under 4 meV more in the first or 8 meV in the second, and that gain is counted. One that runs out of steps may have up to 50 meV left. The size correction (after Kumagai and Oba) uses a static permittivity of 15 to 44 by axis.", "Only the nearest neighbours are listed, so longer bonds may be left out. In such a compound of Ti, HSE06's gap may be too wide as well as too narrow, and the levels' depths err with it. The edges' error also passes into the formation energies of charged states, and of those with a shallow or localised carrier.", "The remaining notes are on the crystal's structure and ground state.", "In a wide-gap oxide of Ti, V, Nb, Ta, Mo or W, the gap in r²SCAN is typically 0 to 15% below the measured edge of absorption, by our tests."], "caution": "Some of these results are doubtful; see the notes after them.", "values": {"host_band_gap_eV": 4.29, "stable_charges": [1, 0], "further_charges_may_be_stable": true, "transition_levels": [{"charges": "+1/0", "above_valence_band_eV": 3.69, "below_conduction_band_eV": 0.6, "kind": "electron localised at the defect"}], "formation_energy_with_fermi_level_at_valence_band_top_eV": {"+1": -4.08, "0": -0.39}, "formation_energy_with_fermi_level_in_mid_gap_eV": -1.93, "growth_for_these_energies": {"favours_the_defect": "most", "chemical_potentials_from_elements_at_0_K_eV": {"La": -3.8, "Ca": -3.09}, "in_equilibrium_with": ["solid LaTi₂O₅ (structure by analogy)"]}, "unpaired_electrons": {"+1": 0, "0": 1}, "capture_of_a_carrier": {"charge_before": 0, "captures": "hole", "zero_phonon_line_eV": 3.69, "relaxation_energy_eV": 0.58, "mean_phonon_energy_meV": 84, "huang_rhys_factor": 6.9, "classical_barrier_to_nonradiative_capture_eV": 4.16, "emission_peak_if_radiative_eV": 3.11, "emission_width_at_300_K_eV": 0.54}}, "structure": {"cell": {"a": 7.559, "b": 8.531, "c": 5.854}, "sites": [["Ca", "4g", 0.1362, 0.3353, 0], ["Ti", "4e", 0, 0, 0.2407], ["Ti", "4h", 0.1152, 0.6424, 0.5], ["O", "4f", 0, 0.5, 0.2871], ["O", "4g", 0.1566, 0.0564, 0], ["O", "4h", 0.1585, 0.0742, 0.5], ["O", "8i", 0.1046, 0.7946, 0.2606]], "relaxed_in": "r²SCAN", "starting_structure": "a guess, made by putting other elements into another crystal's structure, and relaxing or resizing it with learned potentials"}, "ground_state": {"method": "r²SCAN", "program": "our DFT code", "energy_above_hull_meV_per_atom": 0, "magnetic_order": "none"}, "notes_on_the_results": {"notes": ["Its formation energy is below zero at every Fermi level, so either the crystal takes up this defect in bulk, or a competing phase that would limit it isn't listed.", "Aligned by the mean electrostatic potential, HSE06's valence-band top lies 0.66 eV below r²SCAN's, and its conduction-band bottom 0.56 eV above r²SCAN's, whose gap is 3.07 eV with the supercell's settings. Unless it is said below, a deep level stays put while those edges move, so its depth changes by that edge's shift.", "At the level (+1/0) the electron is localised on a single Ti (one with 6 O neighbours). Its energy is taken from the orbital that it fills, in the distorted cell with that orbital empty, since r²SCAN would spread it out, and moves with the conduction-band bottom from r²SCAN to HSE06. It isn't known whether the defect can turn negative, since no starting structure put a second electron into the first one's distortion.", "At a charge of +1, it has 8 O at 2.42 to 2.56 Å, where Ca had 8 O at 2.38 to 2.62 Å. At a charge of 0 the defect has the localised electron. 50% of its orbital is on one Ti, with 30% in all on two more Ti nearby. The first Ti's 6 bonds to O, of 1.90 to 2.04 Å, lengthen by between 0.02 and 0.07 Å.", "At a charge of 0 the defect can capture a hole from the valence-band top, which frees 3.69 eV. The atoms then move, by 0.8 amu^½ Å in mass-weighted distance, and give 0.58 eV to phonons, so the emission peaks at 3.11 eV. Of that relaxation, 0.31 eV is the correction for the cell's size, mostly for the ions' polarisation beyond it. The motion and its forces are only those within the cell. By the forces that set off that motion, the phonons' mean energy is 84 meV, and so the Huang–Rhys factor is 6.9. That makes the band 0.52 eV wide at half its height in the cold, and 0.54 eV at 300 K. The two states' parabolas cross 4.2 eV up, which is the classical barrier to capture without light. Any error in HSE06's gap passes into these energies. Stiff modes rule the phonons' mean energy, so the Huang–Rhys factor is a lower bound. The hole is taken from its band's edge, though by this method it first traps itself in this crystal, by 0.72 eV, which would lower the zero-phonon line by as much. In our tests in GaN, this method's emission peaks were 0.15 to 0.9 eV too low.", "Where La has a partly filled d or f shell, its levels are less sure, since r²SCAN misplaces such a shell. At a charge of −1 the extra electrons spread widely from each of the search's usual starting structures that settled in PBEsol, whose conduction band lies too low. So four distorted starting structures were relaxed again at a k-point where that band lies 0.25 eV higher. None gave a settled structure with those electrons localised in the gap. A DX centre isn't ruled out.", "By this method an electron also traps itself in the perfect crystal, by 0.43 eV, so no more than the rest of its depth binds it to the defect.", "O₂ is taken as no richer than at 1000 K and 1 bar, and all else is at 0 K. With the Fermi level less than 4.08 eV above the valence-band top its energy is below zero, so it would form until it had pushed the Fermi level back."], "on_the_method": {"known_error": "Twenty donors' levels were 0.15 eV from measured ones on average, but the seven deeper than 0.1 eV were 0.4 off and the worst 1.4; formation energies were 0.5 eV off for Schottky and Frenkel pairs, nearly all in halides, and a like calculation of neutral oxygen vacancies was 0.8 eV off."}}, "run_times": {"this_property": ["Our DFT code, r²SCAN single point (32 atoms, 24 k-points): 18 s on 4 vCPUs (AMD EPYC).", "Our DFT code, HSE06 single point with band energies (32 atoms, 16 k-points, bands at 4 k-points): 3.1 min on 16 vCPUs (AMD EPYC).", "Our DFT code, r²SCAN single point with band energies (32 atoms, 54 k-points, bands at 4 k-points): 24 s on 4 vCPUs (AMD EPYC).", "Our DFT code, r²SCAN DFPT Γ-point phonons, permittivity and Born charges with their ground state (32 atoms, 24 k-points, further k-points of its own for the field's response): 92 s on 16 vCPUs (AMD EPYC).", "pydefect, finite-size charge corrections, 17 runs: 2 to 3 s each on 4 vCPUs, summing to 43 s.", "Its runs, timed or not, include those on the perfect crystal, and any on an element, but not those behind its hull of competing phases."]}}